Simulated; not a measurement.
{"formula": "LaNbO4", "space_group": "I4_1/a", "property": "a calculation that gave no result", "of": {"calculation": "band gap's change with temperature"}, "method": {"name": "the non-adiabatic theory of Allen, Heine and Cardona, with r²SCAN's electrons and harmonic phonons from displaced atoms in a supercell", "program": "VASP 6.6.1, and our DFT code for the ground state and the response to a field"}, "notes": ["The remaining notes are on the crystal's structure and ground state.", "In a wide-gap oxide of Ti, V, Nb, Ta, Mo or W, the gap in r²SCAN is typically 0 to 15% below the measured edge of absorption, by our tests."], "structure": {"origin_choice": 2, "cell": {"a": 5.406, "c": 11.625}, "sites": [["La", "4a", 0, 0.25, 0.125], ["Nb", "4b", 0, 0.25, 0.625], ["O", "16f", 0.1609, 0.0067, 0.7109]], "relaxed_in": "r²SCAN", "starting_structure": "a calculated one from the Materials Project"}, "ground_state": {"method": "r²SCAN", "program": "our DFT code", "energy_above_hull_meV_per_atom": 0, "magnetic_order": "none"}, "notes_on_the_results": {"notes": ["In VASP's runs for the vibrations, its electrons didn't reach self-consistency within our tolerance and number of steps."]}, "run_times": {"this_calculation": ["Our DFT code, r²SCAN single point, 5 runs (12 atoms): from 7 s (75 k-points) to 14 s (245 k-points) on 4 vCPUs (AMD EPYC), summing to 58 s.", "Our DFT code, r²SCAN DFPT permittivity and Born charges with their ground state (12 atoms, 75 k-points, further k-points of its own for the field's response): 6 s on 16 vCPUs (AMD EPYC).", "The learned potential PET-MAD, relaxation, and quasi-harmonic phonons in supercells (12-atom unit cell): 88 s on 4 vCPUs (Intel Xeon).", "The learned potential PET-OMat, relaxation, and quasi-harmonic phonons in supercells (12-atom unit cell): 1.9 min on 4 vCPUs (Intel Xeon).", "Our DFT code, r²SCAN single point with band energies, 4 runs (12 atoms, 75 k-points, bands at 28 k-points): 9 to 11 s each on 4 vCPUs (AMD EPYC), summing to 40 s."]}}